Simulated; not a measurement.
{"formula": "C13H16N2O3Pd", "space_group": "P-1", "property": "electric field gradients and quadrupole couplings", "method": {"name": "r²SCAN+rVV10", "program": "dft", "known_error": "In our tests on 74 crystals, 83 quadrupole couplings of various elements lay typically 10% from the measured ones, and within 25% four times in five, though small ones can be far off."}, "notes": ["The gradients are for atoms at rest. Vzz is the tensor's principal value of largest size. A coupling is the size of eQVzz/h, for the isotope's tabulated quadrupole moment Q (Stone, IAEA, INDC(NDS)-0833, 2021). A site's number counts its element's sites in the structure's order.", "Our tests had no ²H, and no ¹⁴N in a molecule. Where water or a CH₃, NH₃ or NH₄ group turns, a measured coupling is an average, and can be far smaller.", "The remaining notes are on the crystal's structure and ground state.", "In a crystal of molecules, the gap in r²SCAN+rVV10 was typically 35 to 45% narrower than by G₀W₀ in our tests."], "caution": "Some of these results are doubtful; see the notes after them.", "structure": {"cell": {"a": 7.549, "b": 8.773, "c": 10.55, "alpha": 85.49, "beta": 107.75, "gamma": 109.1}, "sites": [["N", "2i", 0.2003, 0.0539, 0.1725], ["N", "2i", 0.2358, 0.4634, 0.4683], ["H", "2i", 0.0451, 0.618, 0.8542], ["H", "2i", 0.0711, 0.2699, 0.9816], ["H", "2i", -0.0049, 0.3062, 0.5921], ["H", "2i", 0.1126, 0.2837, 0.8235], ["H", "2i", 0.0828, 0.141, 0.5898], ["H", "2i", 0.1322, 0.8495, 0.5327], ["H", "2i", 0.0984, 0.6787, 0.1616], ["H", "2i", 0.2123, 0.5499, 0.988], ["H", "2i", 0.2075, 0.9856, 0.7737], ["H", "2i", 0.2378, 0.5109, 0.5551], ["H", "2i", 0.2592, 0.7564, 0.9608], ["H", "2i", 0.3466, 0.1092, 0.9189], ["H", "2i", 0.3799, 0.7636, 0.5211], ["H", "2i", 0.44, -0.0256, 0.8642], ["H", "2i", 0.4491, 0.0215, 0.6076], ["H", "2i", 0.4753, 0.3818, 0.869], ["Pd", "2i", 0.3115, 0.2986, 0.2327], ["C", "2i", 0.0005, 0.7513, 0.1257], ["C", "2i", 0.0114, 0.2229, 0.5286], ["C", "2i", 0.1116, 0.9193, 0.1518], ["C", "2i", 0.129, 0.3102, 0.4387], ["C", "2i", 0.1984, 0.6386, 0.9102], ["C", "2i", 0.3159, 0.6327, 0.8185], ["C", "2i", 0.3555, 0.058, 0.8308], ["C", "2i", 0.3448, 0.5715, 0.3932], ["C", "2i", 0.3903, 0.526, 0.2857], ["C", "2i", 0.4099, 0.7339, 0.4336], ["C", "2i", 0.4527, 0.1875, 0.7493], ["C", "2i", 0.4918, 0.1472, 0.6374], ["C", "2i", 0.4916, 0.6495, 0.2167], ["O", "2i", 0.1208, 0.2327, 0.3405], ["O", "2i", 0.2329, 0.6032, 0.6978], ["O", "2i", 0.5003, 0.6614, 0.8775]], "relaxed_in": "r²SCAN+rVV10", "starting_structure": "a measured one from the Crystallography Open Database"}, "values": {"sites": {"N1": {"Vzz_1e21_V_per_m2": -5.47, "asymmetry": 0.03, "Vzz_axis": "towards a neighbouring C", "isotope": "14N", "quadrupole_coupling_size_MHz": 2.7, "highest_NQR_line_MHz": 2.05}, "N2": {"Vzz_1e21_V_per_m2": -5.57, "asymmetry": 0.62, "Vzz_axis": "at 88° to the line to its nearest atom, an H", "isotope": "14N", "quadrupole_coupling_size_MHz": 2.76, "highest_NQR_line_MHz": 2.49}, "H1": {"Vzz_1e21_V_per_m2": 2.79, "asymmetry": 0.03, "isotope": "2H", "quadrupole_coupling_size_MHz": 0.192, "highest_NQR_line_MHz": 0.146}, "H2": {"Vzz_1e21_V_per_m2": 2.62, "asymmetry": 0.05, "isotope": "2H", "quadrupole_coupling_size_MHz": 0.181, "highest_NQR_line_MHz": 0.138}, "H3": {"Vzz_1e21_V_per_m2": 2.78, "asymmetry": 0.04, "isotope": "2H", "quadrupole_coupling_size_MHz": 0.192, "highest_NQR_line_MHz": 0.146}, "H4": {"Vzz_1e21_V_per_m2": 2.74, "asymmetry": 0.04, "isotope": "2H", "quadrupole_coupling_size_MHz": 0.189, "highest_NQR_line_MHz": 0.144}, "H5": {"Vzz_1e21_V_per_m2": 2.79, "asymmetry": 0.03, "isotope": "2H", "quadrupole_coupling_size_MHz": 0.193, "highest_NQR_line_MHz": 0.146}, "H6": {"Vzz_1e21_V_per_m2": 2.86, "asymmetry": 0.04, "isotope": "2H", "quadrupole_coupling_size_MHz": 0.198, "highest_NQR_line_MHz": 0.15}, "H7": {"Vzz_1e21_V_per_m2": 2.69, "asymmetry": 0.04, "isotope": "2H", "quadrupole_coupling_size_MHz": 0.186, "highest_NQR_line_MHz": 0.141}, "H8": {"Vzz_1e21_V_per_m2": 2.8, "asymmetry": 0.02, "isotope": "2H", "quadrupole_coupling_size_MHz": 0.194, "highest_NQR_line_MHz": 0.146}, "H9": {"Vzz_1e21_V_per_m2": 2.68, "asymmetry": 0.03, "isotope": "2H", "quadrupole_coupling_size_MHz": 0.185, "highest_NQR_line_MHz": 0.141}, "H10": {"Vzz_1e21_V_per_m2": 2.7, "asymmetry": 0.23, "isotope": "2H", "quadrupole_coupling_size_MHz": 0.186, "highest_NQR_line_MHz": 0.151}, "H11": {"Vzz_1e21_V_per_m2": 2.82, "asymmetry": 0.04, "isotope": "2H", "quadrupole_coupling_size_MHz": 0.195, "highest_NQR_line_MHz": 0.148}, "H12": {"Vzz_1e21_V_per_m2": 2.74, "asymmetry": 0.03, "isotope": "2H", "quadrupole_coupling_size_MHz": 0.189, "highest_NQR_line_MHz": 0.143}, "H13": {"Vzz_1e21_V_per_m2": 2.84, "asymmetry": 0.09, "isotope": "2H", "quadrupole_coupling_size_MHz": 0.196, "highest_NQR_line_MHz": 0.151}, "H14": {"Vzz_1e21_V_per_m2": 2.75, "asymmetry": 0.03, "isotope": "2H", "quadrupole_coupling_size_MHz": 0.19, "highest_NQR_line_MHz": 0.144}, "H15": {"Vzz_1e21_V_per_m2": 2.91, "asymmetry": 0.07, "isotope": "2H", "quadrupole_coupling_size_MHz": 0.201, "highest_NQR_line_MHz": 0.154}, "H16": {"Vzz_1e21_V_per_m2": 2.79, "asymmetry": 0.05, "isotope": "2H", "quadrupole_coupling_size_MHz": 0.193, "highest_NQR_line_MHz": 0.147}, "Pd": {"Vzz_1e21_V_per_m2": null}, "C1": {"Vzz_1e21_V_per_m2": 2.15, "asymmetry": 0.04}, "C2": {"Vzz_1e21_V_per_m2": 1.09, "asymmetry": 0.14}, "C3": {"Vzz_1e21_V_per_m2": -3.87, "asymmetry": 0.01}, "C4": {"Vzz_1e21_V_per_m2": 3.22, "asymmetry": 0.67}, "C5": {"Vzz_1e21_V_per_m2": 0.76, "asymmetry": 0.83}, "C6": {"Vzz_1e21_V_per_m2": 3.75, "asymmetry": 0.48}, "C7": {"Vzz_1e21_V_per_m2": 0.66, "asymmetry": 0.39}, "C8": {"Vzz_1e21_V_per_m2": -2.64, "asymmetry": 0.19}, "C9": {"Vzz_1e21_V_per_m2": 2.76, "asymmetry": 0.25}, "C10": {"Vzz_1e21_V_per_m2": 2.42, "asymmetry": 0.37}, "C11": {"Vzz_1e21_V_per_m2": 2.71, "asymmetry": 0.35}, "C12": {"Vzz_1e21_V_per_m2": 2.4, "asymmetry": 0.3}, "C13": {"Vzz_1e21_V_per_m2": 2.62, "asymmetry": 0.09}, "O1": {"Vzz_1e21_V_per_m2": 10.5, "asymmetry": 0.72, "isotope": "17O", "quadrupole_coupling_size_MHz": 6.52, "highest_NQR_line_MHz": 1.8}, "O2": {"Vzz_1e21_V_per_m2": -14.3, "asymmetry": 0.33, "isotope": "17O", "quadrupole_coupling_size_MHz": 8.87, "highest_NQR_line_MHz": 2.61}, "O3": {"Vzz_1e21_V_per_m2": 10.9, "asymmetry": 0.45, "isotope": "17O", "quadrupole_coupling_size_MHz": 6.75, "highest_NQR_line_MHz": 1.95}}}, "ground_state": {"method": "r²SCAN+rVV10", "program": "dft", "energy_above_hull_meV_per_atom": 173, "magnetic_order": "none"}, "notes_on_the_results": {"notes": ["In 10²¹ V/m², Vzz comes out as −5.0 (asymmetry 0.64) at Pd. That isn't given as a value, since it's what is left of large parts that cancel, on which our codes have disagreed.", "By Löwdin's projections, N1's p orbital along the axis of Vzz holds 1.45 electrons, and the two across it 1.18 each on average; N2's p orbital along the axis of Vzz holds 1.53 electrons, and the two across it 1.25 each on average. These counts move charge from anions to cations, so they compare only between sites with like neighbours, and to about 0.03 electron. In our tests such counts followed large changes of a gradient, but not always those of about 10%.", "Where the asymmetry is near 1, Vzz's sign and axis say little.", "The remaining notes are on the crystal's structure and ground state.", "Its volume ends 9% smaller and its cell's b ends 7% shorter than in the measured structure from which it began. The calculation leaves out thermal and zero-point expansion."]}, "run_times": {"this_property": ["r²SCAN+rVV10 single point with electric field gradients (70 atoms, 75 k-points): 25 s on 16 vCPUs (AMD EPYC).", "r²SCAN+rVV10 single point (70 atoms, 75 k-points): 45 s on 16 vCPUs (AMD EPYC).", "Together these used 19 vCPU-minutes."]}}